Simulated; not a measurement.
{"formula": "C12H8Cl2N2O5", "space_group": "P-1", "property": "band gap", "method": {"name": "HSE06, without phonons or spin–orbit coupling, but for the values that name the coupling", "program": "dft", "known_error": ""}, "notes": ["HSE06's band edges were sought on its k-mesh, at points where the ground state's bands lie at or near their edges, and where its own levels pointed to a narrower gap. So a place that symmetry doesn't fix is usually taken from those bands, and is only rough.", "Coordinates of k are in the reciprocal axes of the conventional cell."], "values": {"band_gap_eV": 2.44, "gap_type": "indirect, but nearly direct", "valence_top_at": "Γ", "conduction_bottom_at": "near k = (0.23, −0.4, 0.02)", "least_direct_gap_eV": 2.46, "least_direct_gap_at": "zone-boundary point k = (0, 0, 0.5)", "band_gap_with_spin_orbit_eV": 2.44}, "structure": {"cell": {"a": 6.022, "b": 9.842, "c": 10.939, "alpha": 83.42, "beta": 75.35, "gamma": 77.08}, "sites": [["C", "2i", -0.0107, 0.3975, 0.3098], ["C", "2i", 0.0491, 0.2904, 0.3988], ["C", "2i", 0.1077, 0.5075, 0.2891], ["C", "2i", 0.2145, 0.1137, 0.0829], ["C", "2i", 0.2792, 0.5052, 0.3538], ["C", "2i", 0.2949, 0.001, 0.1596], ["C", "2i", 0.3277, 0.2255, 0.0588], ["C", "2i", 0.3284, 0.3929, 0.4381], ["C", "2i", 0.4167, 0.8802, 0.8087], ["C", "2i", 0.4225, 0.1184, 0.7041], ["C", "2i", 0.4796, 0.0027, 0.2153], ["C", "2i", 0.4868, 0.769, 0.8895], ["H", "2i", 0.0637, 0.593, 0.2224], ["H", "2i", 0.0688, 0.115, 0.0415], ["H", "2i", 0.2086, 0.5321, 0.8076], ["H", "2i", 0.2793, 0.877, 0.7623], ["H", "2i", 0.2992, 0.1623, 0.5532], ["H", "2i", 0.3742, 0.5896, 0.3371], ["H", "2i", 0.4041, 0.6794, 0.9103], ["H", "2i", 0.4618, 0.3839, 0.4906], ["O", "2i", 0.044, 0.3539, 0.9617], ["O", "2i", 0.1759, 0.6127, 0.7492], ["O", "2i", 0.3685, 0.0777, 0.6076], ["O", "2i", 0.3691, 0.4258, 0.9309], ["O", "2i", 0.3925, 0.2392, 0.7308], ["N", "2i", 0.2133, 0.2878, 0.4598], ["N", "2i", 0.2412, 0.3429, 0.9782], ["Cl", "2i", 0.1006, 0.845, 0.5665], ["Cl", "2i", 0.1506, 0.8632, 0.1879]], "relaxed_in": "r²SCAN+rVV10", "starting_structure": "a measured one from the Crystallography Open Database"}, "ground_state": {"method": "r²SCAN+rVV10", "program": "dft", "energy_above_hull_meV_per_atom": 381, "band_gap_eV": 1.6, "magnetic_order": "none"}, "notes_on_the_results": {"notes": ["Spin–orbit coupling doesn't change the gap in r²SCAN on this structure, and so is taken not to change HSE06's.", "The remaining notes are on the crystal's structure and ground state.", "Its volume ends 5% smaller than in the measured structure from which it began. The calculation leaves out thermal and zero-point expansion."]}, "run_times": {"this_property": ["HSE06 single point with band energies (58 atoms, 18 k-points, bands at 9 k-points): 58 s on 32 vCPUs (Intel Xeon).", "r²SCAN single point, 2 runs (58 atoms): 5 s (18 k-points) and 61 s (72 k-points) on 16 vCPUs.", "r²SCAN single point with band energies, 2 runs (58 atoms, 18 k-points): 13 s (bands at 66 k-points) and 34 s (bands at 89 k-points) on 16 vCPUs.", "r²SCAN+SOC single point with band energies (58 atoms, 18 k-points, with a search for the band edges over many further k-points): 64 s on 16 vCPUs (Intel Xeon).", "Together these used 78 vCPU-minutes.", "Of these, the runs added for a study of the band edges with spin–orbit coupling (methods run: r²SCAN, r²SCAN+SOC) used 47 vCPU-minutes.", "A calculation may also rest on runs that weren't added for it."]}}